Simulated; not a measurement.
{"formula": "KMnP", "space_group": "P4/nmm", "property": "phonon spectrum", "method": {"name": "harmonic phonons by finite displacements in r²SCAN", "program": "The DFT code for the forces and phonopy 4.13 for the interpolation, with our own scripts for the force constants and sums", "known_error": "In our tests of r²SCAN on magnetic insulators, mostly with a U, the highest optical frequency at Γ, without any longitudinal shift, was typically 1% from the measured one and at worst 35% (17 crystals), and the entropy, which lacks the spins' part, up to 22% too low (4)."}, "notes": ["The force constants are from frozen waves at 8 distinct wavevectors, on a superlattice that is at least 11 Å across.", "The LO–TO splitting is from Born charges and ε∞ found by perturbation theory with PBEsol+U, on the crystal as relaxed in PBEsol+U, with a U of 3.9 eV on Mn, so the longitudinal modes and the highest frequency are less sure than the rest.", "The optical frequencies at Γ are without the shift of the longitudinal modes.", "The sums over the modes are given whether or not the crystal survives to each temperature, and leave out anharmonicity, thermal expansion and the spins' part.", "An instability between the calculated wavevectors could be missed, as could a weak one to a uniform strain.", "The Debye temperature is that of a Debye spectrum with the same mean frequency, and can lie far from the usual one, which rests on the sound waves.", "The dispersion's lines are in the reciprocal axes of the conventional cell, and run from Γ up to the wave that doubles the primitive cell. A point with * is interpolated, which is least sure for the lowest branches, and can make a real mode imaginary. At ζ = 0 the longitudinal modes have their shift for that direction.", "The remaining notes are on the crystal's structure and ground state.", "r²SCAN can choose the wrong magnetic order, or give one to a crystal that really has none."], "caution": "The crystal's structure or ground state is in some doubt; see the notes after the results.", "values": {"has_imaginary_modes": false, "highest_frequency_cm-1": 321, "optical_frequencies_at_gamma_cm-1": [116, 116, 125, 125, 143, 146, 160, 160, 166, 257, 265, 265, 270, 270, 292], "highest_longitudinal_frequency_at_gamma_cm-1": 321, "frequencies_at_zone_boundary_cm-1": {"Z": [35, 35, 54, 99, 99, 132, 135, 135, 160, 160, 166, 168, 261, 265, 265, 270, 270, 304], "R": [97, 97, 110, 110, 116, 116, 131, 131, 163, 163, 188, 188, 259, 259, 265, 265, 274, 274], "X": [102, 102, 110, 110, 124, 124, 131, 131, 155, 155, 186, 186, 256, 256, 265, 265, 280, 280], "M": [109, 109, 123, 123, 142, 142, 146, 146, 162, 162, 167, 167, 264, 264, 264, 264, 267, 267], "A": [114, 114, 118, 118, 133, 133, 152, 152, 162, 162, 172, 172, 264, 264, 264, 264, 267, 267]}, "dispersion_cm-1": {"(ζ, 0, 0)": {"ζ = 0": [0, 0, 0, 116, 116, 125, 128, 143, 146, 160, 160, 167, 257, 265, 265, 269, 292, 321], "ζ = 1/8*": [25, 34, 52, 115, 116, 121, 125, 149, 150, 158, 165, 168, 255, 265, 265, 269, 290, 317], "ζ = 1/4*": [56, 65, 97, 112, 113, 116, 125, 151, 153, 157, 174, 175, 250, 265, 266, 267, 283, 307], "ζ = 3/8*": [88, 92, 105, 110, 116, 126, 135, 143, 143, 161, 183, 183, 249, 265, 266, 267, 273, 292], "ζ = 1/2": [102, 102, 110, 110, 124, 124, 131, 131, 155, 155, 186, 186, 256, 256, 265, 265, 280, 280]}, "(ζ, ζ, 0)": {"ζ = 0": [0, 0, 0, 116, 116, 125, 128, 143, 146, 160, 160, 167, 257, 265, 265, 269, 292, 321], "ζ = 1/8*": [36, 49, 70, 111, 119, 121, 124, 151, 153, 162, 164, 169, 253, 265, 265, 268, 288, 314], "ζ = 1/4": [75, 88, 109, 109, 122, 131, 133, 150, 161, 165, 171, 172, 245, 261, 264, 265, 282, 298], "ζ = 3/8*": [101, 106, 116, 119, 131, 141, 142, 149, 163, 167, 169, 172, 248, 259, 264, 264, 275, 282], "ζ = 1/2": [109, 109, 123, 123, 142, 142, 146, 146, 162, 162, 167, 167, 264, 264, 264, 264, 267, 267]}, "(0, 0, ζ)": {"ζ = 0": [0, 0, 0, 116, 116, 125, 125, 143, 160, 160, 167, 173, 257, 265, 265, 269, 269, 309], "ζ = 1/8*": [12, 12, 19, 112, 112, 128, 128, 141, 160, 160, 167, 172, 258, 265, 265, 270, 270, 308], "ζ = 1/4*": [23, 23, 36, 106, 106, 131, 131, 138, 160, 160, 166, 170, 259, 265, 265, 270, 270, 307], "ζ = 3/8*": [31, 31, 49, 101, 101, 134, 134, 134, 160, 160, 166, 169, 260, 265, 265, 270, 270, 305], "ζ = 1/2": [35, 35, 54, 99, 99, 132, 135, 135, 160, 160, 166, 168, 261, 265, 265, 270, 270, 304]}}, "density_of_states": {"bin_width_cm-1": 20, "percent_of_modes": [0, 1, 2, 2, 4, 16, 13, 12, 14, 3, 0, 0, 8, 19, 6, 1]}, "mean_frequency_cm-1": 177, "mean_frequency_by_element_cm-1": {"K": 125, "Mn": 170, "P": 236}, "debye_temperature_of_the_mean_frequency_K": 340, "widest_gap_cm-1": 54, "branch_groups": [{"branches": 12, "range_cm-1": [0, 189], "kinetic_energy_percent": {"K": 49, "Mn": 39, "P": 11}}, {"branches": 6, "range_cm-1": [243, 321], "kinetic_energy_percent": {"P": 78, "Mn": 21}}], "zero_point_energy_meV_per_atom": 33.0, "vibrational_free_energy_meV_per_atom": {"50 K": 33, "100 K": 29, "200 K": 12, "298 K": -16, "600 K": -145, "1000 K": -375}, "vibrational_entropy_J_per_K_mol_atoms": {"50 K": 2.6, "100 K": 10.0, "200 K": 22.9, "298 K": 31.9, "600 K": 48.7, "1000 K": 61.3}, "isochoric_heat_capacity_J_per_K_mol_atoms": {"50 K": 6.3, "100 K": 15.1, "200 K": 21.5, "298 K": 23.3, "600 K": 24.5, "1000 K": 24.8}, "isochoric_specific_heat_at_298_K_J_per_g_K": 0.559, "mean_on_site_force_constant_N_per_m": {"K": 38, "Mn": 106, "P": 109}, "rms_displacement_along_one_axis_at_298_K_Å": {"K": 0.125, "Mn": 0.096, "P": 0.096}, "rms_displacement_along_one_axis_at_0_K_Å": {"K": 0.061, "Mn": 0.047, "P": 0.052}, "rms_displacement_by_axis_at_298_K_Å": {"K": {"c": 0.126, "perpendicular to c": 0.124}, "Mn": {"c": 0.107, "perpendicular to c": 0.089}, "P": {"c": 0.107, "perpendicular to c": 0.09}}}, "structure": {"origin_choice": 2, "cell": {"a": 4.215, "c": 7.688}, "sites": [["K", "2c", 0.25, 0.25, 0.3531], ["Mn", "2a", 0.75, 0.25, 0], ["P", "2c", 0.25, 0.25, 0.8256]], "relaxed_in": "r²SCAN", "starting_structure": "a measured one from the Crystallography Open Database"}, "ground_state": {"method": "r²SCAN", "program": "dft", "energy_above_hull_meV_per_atom": 0, "magnetic_order": "antiferromagnetic"}, "notes_on_the_results": {"notes": ["The zone's boundary is listed only where a wave doubles the cell. The softest mode there has 51% of its kinetic energy on Mn, 27% on P and 22% on K, and moves the atoms mostly perpendicular to c.", "The forces are those of its calculated antiferromagnetic order at 0 K.", "The remaining notes are on the crystal's structure and ground state.", "Without a U, the gap in r²SCAN of a compound with moments on an open d shell can be several times too narrow."]}, "run_times": {"this_property": ["r²SCAN single point (12 atoms, 128 k-points, spin-polarised): 25 s on 4 vCPUs (AMD EPYC).", "r²SCAN single point, 25 runs (spin-polarised): from 8 s (12 atoms, 128 k-points) to 68 s (48 atoms, 32 k-points) on 16 vCPUs (AMD EPYC), summing to 14 min.", "PBEsol+U single point, 2 runs (12 atoms, spin-polarised): 9 s (32 k-points) and 19 s (144 k-points) on 4 vCPUs (AMD EPYC).", "PBEsol+U relaxation (12 atoms, 32 k-points, spin-polarised, 6 steps): 11 s on 4 vCPUs (AMD EPYC).", "PBEsol+U single point with band energies (12 atoms, 144 k-points, bands at 42 k-points, spin-polarised): 12 s on 16 vCPUs (AMD EPYC).", "PBEsol+U single point with band energies (12 atoms, 144 k-points, bands at 3 k-points, spin-polarised): 18 s on 4 vCPUs (AMD EPYC).", "PBEsol+U DFPT permittivity and Born charges with their ground state (12 atoms, 100 k-points, further k-points of its own for the field's response, spin-polarised): 28 s on 16 vCPUs (AMD EPYC).", "phonopy, phonon spectrum and thermal properties from given force constants (6 atoms): 2 s on 4 vCPUs (AMD EPYC).", "phonopy, phonon density of states from given force constants (6 atoms): 2 s on 4 vCPUs (AMD EPYC).", "phonopy, phonon dispersion from given force constants (6 atoms): 2 s on 4 vCPUs (AMD EPYC).", "Together these used 3.9 vCPU-hours."]}}